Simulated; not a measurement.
{"formula": "Cu3Sb", "space_group": "Pmmn", "property": "relaxed structure and formation energy", "method": {"name": "r²SCAN", "program": "dft", "known_error": "On compounds other than oxides and halides in our tests, it missed measured formation enthalpies by 0.06 eV per atom and volumes by 1.6% on average. Its competing phases and elements may have used one too. Put on one zero, their energies agreed within 0.13 meV per atom in nine of ten, but about one magnetic run in fifty ended in another state."}, "notes": ["A learned potential took the relaxation's first steps, and DFT finished it. No distortion of lower symmetry was looked for, except any that an order of spins or orbitals brings, so the crystal may be unstable against one.", "The values with spin–orbit coupling rest on a further run, with no atom moved. All the others leave it out.", "The hull is built from a list of measured and predicted phases of these elements, in the same method. Most of those were relaxed by a learned potential and then loosely by DFT, which in a few left the potential's cell as it was.", "In our tests the cohesive energies of 22 transition metals missed by 0.4 eV per atom on average, and a compound carries its elements' errors in proportion.", "The states at the Fermi level are averaged over about 0.1 eV.", "A label such as Cu1 counts that element's sites, in the structure's order.", "The formation energy is relative to fcc Cu and rhombohedral Sb.", "A real form can lie above another if it is made at high pressure or temperature. DFT can also misrank two forms, as r²SCAN puts rutile above anatase, and hcp Co above bcc."], "structure": {"origin_choice": 2, "cell": {"a": 4.243, "b": 5.447, "c": 5.054}, "sites": [["Cu", "2a", 0.25, 0.25, 0.2171], ["Cu", "4e", 0.25, 0.504, 0.6452], ["Sb", "2b", 0.25, 0.75, 0.1594]], "relaxed_in": "r²SCAN", "before_relaxation": {"source": "a calculated one from the Materials Project", "space_group": "Pmmn", "origin_choice": 2, "cell": {"a": 4.344, "b": 5.499, "c": 4.983}, "sites": [["Cu", "2a", 0.25, 0.25, 0.2033], ["Cu", "4e", 0.25, 0.5017, 0.6488], ["Sb", "2b", 0.25, 0.75, 0.16]]}}, "values": {"formation_energy_eV_per_atom": 0.101, "energy_above_hull_meV_per_atom": 101, "cohesive_energy_eV_per_atom": 3.46, "band_gap_eV": 0.0, "states_at_fermi_level_per_eV_per_atom": 0.26, "unenhanced_sommerfeld_coefficient_mJ_per_K2_per_mol_of_atoms": 0.61, "density_g_per_cm3": 8.88, "volume_Å3_per_atom": 14.6, "magnetic_order": "none", "formation_energy_with_spin_orbit_eV_per_atom": 0.104, "band_gap_with_spin_orbit_eV": 0.0, "states_at_fermi_level_with_spin_orbit_per_eV_per_atom": 0.26, "dimensions_of_bonding": 3, "is_polar": false, "nearest_neighbours_Å": {"Cu–Cu": 2.57, "Cu–Sb": 2.72}, "neighbours": {"Cu1": "8 Cu (2 at 2.57, 4 at 2.60 and 2 at 3.20 Å) and 4 Sb (2 at 2.74 and 2 at 2.85 Å) [anticuboctahedron]", "Cu2": "8 Cu (7 at 2.57 to 2.77 and 1 at 3.20 Å) and 4 Sb (2 at 2.72, 1 at 2.80 and 1 at 2.92 Å) [anticuboctahedron]", "Sb": "12 Cu at 2.72 to 2.92 Å [anticuboctahedron]"}, "shortest_distances_of_other_pairs_Å": {"Sb–Sb": 3.81}, "lowest_mixture_of_other_formulas": [{"formula": "Cu", "share_of_atoms": 0.75}, {"formula": "Sb", "share_of_atoms": 0.25}], "energy_above_that_mixture_meV_per_atom": 101}, "measured": ["Measured on SbCu3 (phase not stated): formation enthalpy -2.5 kcal/mol (298 K).", "Measured on SbCu3 (phase not stated): formation enthalpy -2.5 kcal/mol, or -0.0271 eV/atom (298 K)."], "notes_on_the_results": {"notes": ["Another structure of this formula, one built by analogy with a form of Cu₃As, in space group I-43d, lies 11 meV per atom below the crystal. That structure has a formation energy of 0.090 eV per atom and 15.5 Å³ per atom, and is listed with 32 atoms in its primitive cell. On its own mesh of k-points, that structure's gap is zero in r²SCAN.", "The relaxed crystal is itself among the listed phases, one from the Materials Project, and the Materials Project or the COD lists a sample in its space group.", "No lower state came from starting with parallel spins.", "Its electrons could fill whole bands, but these overlap the next by at least 1.16 eV."]}, "run_times": {"relaxation_and_ground_state": ["r²SCAN single point, 5 runs (8 atoms): from 9 s (72 k-points, spin-polarised) to 19 s (756 k-points) on 4 vCPUs, summing to 60 s.", "r²SCAN relaxation, 2 runs (8 atoms, 6 steps): 13 s (336 k-points) and 26 s (756 k-points) on 4 vCPUs (AMD EPYC 9R45).", "r²SCAN single point with band energies (8 atoms, 384 k-points, bands at 324 k-points): 16 s on 4 vCPUs (Intel Xeon 6975P-C).", "r²SCAN single point with density of states (8 atoms, 224 k-points, 1,792-point k-mesh for the density of states): 13 s on 4 vCPUs (Intel Xeon 6975P-C).", "r²SCAN+SOC single point with density of states (8 atoms, 224 k-points, 1,792-point k-mesh for the density of states): 99 s on 4 vCPUs (Intel Xeon 6975P-C).", "Together these used 15 vCPU-minutes."]}}